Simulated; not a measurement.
{"formula": "Li2YZrF8", "space_group": "I-4", "property": "magnetic ground state among collinear orders", "method": {"name": "r²SCAN", "program": "dft", "known_error": "On insulators without a U in our tests, it told rightly whether a magnet has a net moment or is an antiferromagnet in 124 of 135, missed measured ordered moments by 0.4 μB on average, and gave an order to 9 of 22 that really have none. Its competing phases and elements may have used any of our builds. Put on one zero, their energies agreed within 0.13 meV per atom in nine of ten, but about one magnetic run in fifty ended in another state."}, "notes": ["The moments are spins alone, and a site's is that within a sphere whose radius is about 0.4 of its atom's shortest bond."], "caution": "Some of these results are doubtful; see the notes after them.", "values": {"magnetic_order": "ferromagnetic", "kind_of_order_is_decided_in_this_method": false, "net_moment_μB_per_formula_unit": 1.0, "magnetisation_T": 0.084, "site_moments_μB": {"Zr": 0.49}, "list_of_orders": [{"order": "parallel spins", "energy_meV_per_magnetic_atom": 0}, {"order": "spins opposed in none of the Zr–Zr pairs at 5.13 Å and all at 6.41 Å", "energy_meV_per_magnetic_atom": 0.1}, {"order": "spins opposed in half of the Zr–Zr pairs at 5.13 Å and half at 6.41 Å", "energy_meV_per_magnetic_atom": 0.2}, {"order": "spins opposed in all of the Zr–Zr pairs at 5.13 Å and half at 6.41 Å", "energy_meV_per_magnetic_atom": 0.4}]}, "structure": {"cell": {"a": 5.131, "c": 10.564}, "sites": [["Li", "2a", 0, 0, 0], ["Li", "2c", 0, 0.5, 0.25], ["Y", "2b", 0, 0, 0.5], ["Zr", "2d", 0, 0.5, 0.75], ["F", "8g", 0.1552, 0.2863, 0.9156], ["F", "8g", 0.1676, 0.7763, 0.3337]], "relaxed_in": "r²SCAN", "starting_structure": "a calculated one from the Alexandria database"}, "ground_state": {"method": "r²SCAN", "program": "dft", "energy_above_hull_meV_per_atom": 44}, "notes_on_the_results": {"notes": ["By their coarse meshes of k-points, the list's energies can be several meV off.", "The lowest orders that were compared lie within 1 meV per magnetic atom of each other, so in this method the crystal would order only below about 10 K, if at all, unless other pairs of spins couple more strongly.", "The magnetic order is undecided, since the lowest states are too close to rank with confidence. One of them has opposed spins and no net moment, and the values are for another.", "This is the lowest state found from five collinear starts. The list's distances and energies, per Zr, are from rougher runs with fewer k-points, on the structure relaxed from parallel spins. With the full k-points, and relaxed only where that promised a gain, the best other state lies 0.1 meV per Zr higher. In the rougher runs, an opposed order at +0.2 meV per Zr has a gap in r²SCAN that is 0.06 eV wider than parallel spins'. The list leaves out the state without moments, which lies at +572.", "Without a U, the gap in r²SCAN of a compound with moments on an open d shell can be several times too narrow."]}}